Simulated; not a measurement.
{"formula": "RbKUF6", "space_group": "P-31c", "property": "effective masses", "method": {"name": "r²SCAN+U without spin–orbit coupling or phonons, as the bare bands' conductivity masses, averaged over each edge's carriers at 300 K", "program": "The DFT code and BoltzTraP2 26.3.1"}, "notes": ["A carrier's mass is the harmonic mean over directions.", "The distance to the next band is the least at one k-point, among the states within 0.1 eV of the edge.", "The masses are averaged over magnetic domains.", "A density-of-states mass is that of one band with both spins which would hold as many carriers.", "The moments are held in their order, which a real crystal may have lost at 300 K. Another order, even of nearly the same energy, can halve or double a heavy mass.", "Values are capped at 50 mₑ. A heavier mass is only rough, and the interpolation's noise can make it far too light.", "These masses can depend strongly on the U, and with the same U two codes differed by a quarter in one of our tests. Real carriers in such a crystal may hop as small polarons, which are left out.", "In reality an actinide's 5f bands are much changed by spin–orbit coupling and by correlation, which are left out, so the figures for any edge that is made of them are only a rough guide.", "The remaining notes are on the crystal's structure and ground state.", "The ground state's moments on uranium are the spins alone, without the orbital moments that spin–orbit coupling brings. The real moments on uranium, and their order, may be quite different, or they may vanish.", "In our tests on UO₂, CeO₂ and CeF₃, the gap in r²SCAN+U was about 1 to 3 eV too narrow (against the measured gaps in Chen and Kaltsoyannis, J. Phys. Chem. C 126, 11426, 2022; Lukens et al., Chemical Science, 2023; and Itoh et al., Journal of Luminescence, 2009).", "With spin–orbit coupling a gap in r²SCAN+U is usually too narrow, so it needn't be nearer the real one than the gap without.", "r²SCAN+U can choose the wrong magnetic order, or give one to a crystal that really has none."], "caution": "Some of these results are doubtful; see the notes after them.", "values": {"electron_mass_mₑ": "over 50", "electron_masses_by_direction_mₑ": {"in the ab plane": "over 50", "along c": "over 50"}, "electron_density_of_states_mass_mₑ": 28, "effective_density_of_conduction_states_at_300_K_per_cm3": 3.7e+21, "conduction_bottom_at": "Γ", "distance_to_the_next_conduction_band_of_its_spin_eV": 0.0, "distance_to_the_conduction_bottom_of_the_other_spin_eV": 0.63, "hole_mass_mₑ": "over 50", "hole_masses_by_direction_mₑ": {"in the ab plane": "over 50", "along c": "over 50"}, "hole_density_of_states_mass_mₑ": 31, "effective_density_of_valence_states_at_300_K_per_cm3": 4.3e+21, "valence_top_at": "M", "distance_to_the_next_valence_band_of_its_spin_eV": 0.0, "distance_to_the_valence_top_of_the_other_spin_eV": "over 3"}, "structure": {"cell": {"a": 6.678, "c": 10.262}, "sites": [["Rb", "2b", 0, 0, 0], ["K", "2c", "1/3", "2/3", 0.25], ["U", "2d", "2/3", "1/3", 0.25], ["F", "12i", 0.0514, 0.3906, 0.6379]], "relaxed_in": "r²SCAN+U (U = 1 eV on uranium)", "starting_structure": "a calculated one from the Alexandria database"}, "ground_state": {"method": "r²SCAN+U", "program": "dft", "energy_above_hull_meV_per_atom": 93, "magnetic_order": "ferromagnetic", "kind_of_order_is_decided_in_this_method": false}, "notes_on_the_results": {"notes": ["Electrons, whose edge lies at Γ: 710 mₑ in the ab plane and 1600 along c, with a harmonic mean of 880. Their density-of-states mass, that of one band with both spins which would hold as many carriers as all their valleys do, is 27.7 mₑ. At the edge's own wavevector, the next band of its spin lies 0.01 eV higher. Among the states within 0.1 eV of the edge, that vertical distance falls to zero. The other spin's edge lies about 0.63 eV higher.", "The valence band comes within 0.02 eV of its top at Γ too.", "Holes, whose edge lies at M: 3900 mₑ in the ab plane and 5600 along c, with a harmonic mean of 4300. Their band comes within 0.02 eV of that edge at Γ, where the gap counts as direct. Their density-of-states mass, that of one band with both spins which would hold as many carriers as all their valleys do, is 30.8 mₑ. At the edge's own wavevector, the next band of its spin lies 0.01 eV lower. Among the states within 0.1 eV of the edge, that vertical distance falls to zero. The other spin's edge lies about 4.00 eV lower.", "A check of the slopes at some points suggests that the interpolation makes the electrons about 12% too heavy.", "A check of the slopes at some points suggests that the interpolation makes the holes about 9% too heavy.", "The remaining notes are on the crystal's structure and ground state.", "The magnetic order is undecided, since the lowest states are too close to rank with confidence.", "An order of the f orbitals strains the crystal by up to 0.9% and shifts atoms by up to 0.03 Å, which is averaged out in the structure that is given."], "on_the_method": {"known_error": "We have no test on magnets or on bands as narrow as its electrons' and holes', whose masses depend strongly on the functional and the U, and whose real carriers often hop as small polarons."}}, "run_times": {"this_property": ["r²SCAN+U single point with band energies, 5 runs (18 atoms, 108 k-points, spin-polarised): from 24 s (bands at 32 k-points) to 3.9 min (bands at 320 k-points) on 16 vCPUs, summing to 7.6 min.", "BoltzTraP2, band interpolation and Boltzmann transport (18 atoms, 10 bands, 44 irreducible k-points): 5 s on 4 vCPUs (AMD EPYC).", "Together these used 2.0 vCPU-hours."]}}